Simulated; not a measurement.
{"formula": "Mg5Si2O8F2", "space_group": "P2_1/c", "property": "surface energy and band edges", "of": {"face": "(0 0 1)", "termination": "O, with MgO at 0.88 Å beneath it as cut"}, "method": {"name": "r²SCAN on a slab, with HSE06 for the band edges that are marked so", "program": "dft", "known_error": "In our tests on ten faces, ionisation energies were on average 0.4 eV off in HSE06 and 0.8 in r²SCAN, and up to 1.1 and 1.7 too low (MgO), and seven faces' affinities 0.3 and 0.4 eV off on average, and up to 0.9 and 1.2; the surface energy is untested."}, "notes": ["The band edges are the crystal's own, and leave out the face's states in the gap.", "The cut isn't flat, but goes round some atoms.", "The cut breaks 21.7 Mg–O (1.99 to 2.20 Å) bonds per nm², for the two new faces together.", "The slab is bare and stoichiometric. A learned potential (PET-OMat) chose its cut and starting positions, from which r²SCAN relaxed it, with its middle held. A reconstruction may have been missed.", "The remaining notes are on the crystal's structure and ground state.", "The gap in r²SCAN is typically 20 to 30% too narrow, by our tests."], "structure": {"cell": {"a": 7.784, "b": 4.726, "c": 10.232, "beta": 109.22}, "sites": [["Mg", "2a", 0, 0, 0], ["Mg", "4e", 0.1983, 0.0077, 0.3282], ["Mg", "4e", 0.4202, 0.0077, 0.1128], ["Si", "4e", 0.2041, 0.5768, 0.1443], ["O", "4e", 0.026, 0.725, 0.1678], ["O", "4e", 0.2066, 0.2353, 0.1453], ["O", "4e", 0.2079, 0.7218, 0.9991], ["O", "4e", 0.3762, 0.731, 0.2604], ["F", "4e", 0.3944, 0.2235, 0.9399]], "relaxed_in": "r²SCAN", "starting_structure": "a measured one from the Crystallography Open Database", "slab": {"atoms": 102, "thickness_A": 29.0, "surface_cell": {"a": 4.73, "b": 7.78, "gamma": 90.0}}}, "values": {"surface_energy_J_per_m2": 1.67, "ionisation_energy_eV": 8.09, "electron_affinity_eV": 2.12, "ionisation_energy_hse06_eV": 8.9, "electron_affinity_hse06_eV": 1.88, "gap_at_face_eV": 3.62, "filled_surface_states_above_valence_top_eV": 1.42, "empty_surface_states_below_conduction_bottom_eV": 0.92, "tensile_surface_stress_averaged_over_directions_N_per_m": -1.2, "outer_atoms_move_out_from_slab_middle_A": {"O": -0.18}}, "ground_state": {"method": "r²SCAN", "program": "dft", "energy_above_hull_meV_per_atom": 0, "magnetic_order": "none"}, "run_times": {"this_property": ["The learned potential PET-OMat, first guess at the structure, which DFT may not use (34 atoms): 10 s on 4 vCPUs (AMD EPYC).", "The learned potential PET-OMat, screening and relaxations of candidate slabs, 4 runs: from 2.2 min (at most 128 atoms, 1 face) to 11 min (at most 128 atoms, 12 faces) on 16 vCPUs (AMD EPYC), summing to 21 min.", "r²SCAN relaxation in a fixed cell, 2 runs (102 atoms, 8 k-points, cell with vacuum): 83 s (5 steps) and 2.0 min (6 steps) on 16 vCPUs.", "r²SCAN relaxation in a fixed cell (68 atoms, 8 k-points, cell with vacuum, 5 steps): 4 s on one H100 GPU.", "r²SCAN single point, 3 runs: from 15 s (34 atoms, 40 k-points) to 3.0 min (68 atoms, 10 k-points, cell with vacuum) on 4 vCPUs, summing to 5.8 min.", "r²SCAN single point (34 atoms, 50 k-points): 5 s on 16 vCPUs (AMD EPYC).", "r²SCAN single point (102 atoms, 10 k-points, cell with vacuum): 4 s on one H100 GPU.", "r²SCAN relaxation in a fixed cell, 5 runs (cell with vacuum): from 38 s (68 atoms, 12 k-points, 6 steps) to 1.8 min (170 atoms, 8 k-points, 5 steps) on 16 vCPUs, summing to 5.8 min.", "r²SCAN single point, 10 runs: from 7 s (34 atoms, 45 k-points) to 98 s (170 atoms, 10 k-points, cell with vacuum) on 16 vCPUs (AMD EPYC), summing to 5.5 min.", "r²SCAN single point with band energies, 4 runs (cell with vacuum): from 55 s (102 atoms, 10 k-points, bands at 18 k-points) to 2.6 min (170 atoms, 10 k-points, bands at 18 k-points) on 16 vCPUs (AMD EPYC), summing to 7.7 min.", "r²SCAN single point with band energies, 2 runs (34 atoms, bands at 1 k-point): 11 s (18 k-points) and 15 s (30 k-points) on 4 vCPUs (AMD EPYC).", "HSE06 single point (34 atoms, 18 k-points): 20 s on 16 vCPUs (Intel Xeon).", "HSE06 single point, 4 runs (cell with vacuum): from 78 s (68 atoms, 6 k-points) to 2.0 min (102 atoms, 3 k-points) on 16 vCPUs (AMD EPYC), summing to 6.8 min.", "Together these used 14 vCPU-hours and 8 s of an H100.", "These runs were for 4 cuts of its faces together."]}}